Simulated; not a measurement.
{"formula": "CrSnAsO6", "space_group": "P4_2nm", "property": "magnetic ground state among collinear orders", "method": {"name": "r²SCAN+U (U = 1 eV on Cr)", "program": "dft", "known_error": "On oxides and halides with a U in our tests, it told rightly whether a magnet has a net moment or is an antiferromagnet in 158 of 184, missed measured ordered moments by 0.3 μB on average, and gave an order to 10 of 11 that really have none. Its competing phases and elements may have used one too. Put on one zero, their energies agreed within 0.13 meV per atom in nine of ten, but about one magnetic run in fifty ended in another state."}, "notes": ["The moments are spins alone, and a site's is that within a sphere whose radius is about 0.4 of its atom's shortest bond.", "The values with spin–orbit coupling rest on a further run, with no atom moved and the spins started along c. All the others leave it out.", "In our tests on oxides, the gap in r²SCAN with a U missed measured ones by 0.5 eV on average, and was about as often too wide as too narrow."], "caution": "Some of these results are doubtful; see the notes after them.", "values": {"magnetic_order": "antiferromagnetic", "kind_of_order_is_decided_in_this_method": true, "net_moment_μB_per_formula_unit": 0.0, "site_moments_μB": {"Cr": [2.43, -2.43]}, "with_spin_orbit": {"sizes_of_spin_moments_μB": {"Cr": 2.43}}, "without_it_on_the_same_k_points": {"sizes_of_spin_moments_μB": {"Cr": 2.43}}, "list_of_orders": [{"order": "the ground state's order (spins opposed in half of the Cr–Cr pairs at 4.55 Å and half at 5.53 Å)", "energy_meV_per_magnetic_atom": -0.9}, {"order": "parallel spins", "energy_meV_per_magnetic_atom": 0}, {"order": "spins opposed in all of the Cr–Cr pairs at 4.55 Å and half at 5.53 Å", "energy_meV_per_magnetic_atom": 0.3}, {"order": "spins opposed in none of the Cr–Cr pairs at 4.55 Å and half at 5.53 Å", "energy_meV_per_magnetic_atom": 0.5}]}, "structure": {"cell": {"a": 4.548, "c": 8.997}, "sites": [["Cr", "2a", 0, 0, 0], ["Sn", "2a", 0, 0, 0.3315], ["As", "2a", 0, 0, 0.6657], ["O", "4c", 0.1824, 0.1824, 0.8229], ["O", "4c", 0.1912, 0.1912, 0.5134], ["O", "4c", 0.2111, 0.2111, 0.1623]], "relaxed_in": "r²SCAN+U (U = 1 eV on Cr)", "starting_structure": "a calculated one from the Alexandria database"}, "ground_state": {"method": "r²SCAN+U", "program": "dft", "energy_above_hull_meV_per_atom": 28}, "notes_on_the_results": {"notes": ["By their coarse meshes of k-points, the list's energies can be several meV off.", "Spins are opposed in half of the Cr–Cr pairs at 4.55 Å and in half at 5.53 Å. The spins form (100) layers 2.3 Å apart, two up and two down.", "This is the lowest state found from eight collinear starts. The list's distances and energies, per Cr, are from rougher runs with fewer k-points, on the structure relaxed from parallel spins. With the full k-points, and relaxed only where that promised a gain, this state lies 0.9 meV per Cr below parallel spins. Relaxing this order promised next to no gain, so its structure is the one to which the parallel start relaxed. The list leaves out further states, from +1.0 up."]}}